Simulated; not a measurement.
{"formula": "BaPd2Se4", "space_group": "P2_1/m", "property": "orbital make-up of the electronic states", "method": {"name": "r²SCAN+rVV10, with Löwdin's projections of the states", "program": "our DFT code", "known_error": "In our tests on 61 crystals, our DFT code and VASP agreed within 0.05 eV on a centre and 1 point on a share nine times in ten, but another choice of orbitals often changes a share by 10 to 60% of itself, and typically moves a centre by 0.1 eV, or by 0.3 for an early metal's d and 0.7 for a metal's p."}, "notes": ["Our DFT code projects the states on free atoms' orbitals, made orthogonal by Löwdin's method, and our own script averages over energy, so counts and shares are approximate.", "A shell's centre is the mean energy of the middle 80% of its filled states, over all its element's atoms, and its marks are the means around their 10% and 90% points. Its count includes its share of the bonds, so a formally empty shell has one too.", "Energies are from the valence-band top, and states are counted down to −12 eV, or −17 for Ba 5p and Se 4p. A shell may have gaps between its marks, so its centre is a mean and needn't be a level. Weight in a distant band can pull a mark far out, and the centre too.", "The shares of the highest filled and the lowest empty state are means over any states that are degenerate with them. Those within 0.3 eV can differ, since a flatter band nearby can outweigh that state.", "The rest of the states lies in shells that aren't named, such as most elements' outer s, or in no orbital, as between the atoms. Most metals' empty p shells aren't projected on, so their neighbours' counts and shares take in part of that weight.", "The empty d shell of Ba is projected on for the shares, and not for the counts.", "The d shell of Ba is wide enough to take in part of the neighbours' states, so its weight in the filled states can be too high.", "These states are calculated without spin–orbit coupling, which would split Ba 5p and Se 4p."], "caution": "The crystal's structure or ground state is in some doubt; see the notes after the results.", "values": {"filled_shells": {"Ba 5p": {"electrons_per_atom": 6.0, "centre_eV": -12.84, "lower_mark_eV": -13.5, "upper_mark_eV": -12.3}, "Pd 4d": {"electrons_per_atom": 9.0, "centre_eV": -2.48, "lower_mark_eV": -4.8, "upper_mark_eV": -0.9}, "Se 4p": {"electrons_per_atom": 4.6, "centre_eV": -2.79, "lower_mark_eV": -5.2, "upper_mark_eV": -0.5}}, "shares_within_0.3_eV_of_the_valence_band_top_percent": {"Se 4p": 69, "Pd 4d": 25, "Ba 5d": 2, "the rest": 4}, "shares_within_0.3_eV_of_the_conduction_band_bottom_percent": {"Se 4p": 51, "Pd 4d": 29, "Ba 5d": 6, "the rest": 14}, "shares_of_the_highest_filled_state_percent": {"Se 4p": 80, "Pd 4d": 18, "the rest": 2}, "shares_of_the_lowest_empty_state_percent": {"Se 4p": 51, "Pd 4d": 30, "Ba 5d": 5, "the rest": 14}}, "structure": {"cell": {"a": 6.961, "b": 7.073, "c": 7.579, "beta": 110.27}, "sites": [["Ba", "2e", 0.2805, 0.25, 0.4882], ["Pd", "2a", 0, 0, 0], ["Pd", "2e", 0.5192, 0.25, 0.0143], ["Se", "2e", 0.0443, 0.25, 0.7938], ["Se", "2e", 0.7863, 0.25, 0.4849], ["Se", "4f", 0.3724, 0.0018, 0.1533]], "relaxed_in": "r²SCAN+rVV10", "starting_structure": "a calculated one, made by putting other elements into a structure from the Materials Project or the Crystallography Open Database and relaxing it with the learned potential PET-OMat"}, "ground_state": {"method": "r²SCAN+rVV10", "program": "our DFT code", "energy_above_hull_meV_per_atom": 0, "magnetic_order": "none"}, "notes_on_the_results": {"notes": ["The highest energy at which Ba 5p holds most of the states is −12.33 eV, and the next band begins 0.60 eV above that.", "The remaining notes are on the crystal's structure and ground state.", "At its size, the gap in r²SCAN+rVV10 is typically 20 to 40% too narrow, by our tests, and can be under half the real one."]}, "run_times": {"this_property": ["Our DFT code, r²SCAN+rVV10 single point with density of states, 2 runs (14 atoms, 80 k-points, 576-point k-mesh for the density of states): 59 to 64 s each on 16 vCPUs (AMD EPYC).", "Of these, the runs added for the analysis of the shells (methods run: r²SCAN+rVV10) used 17 vCPU-minutes.", "Of these, the runs added for the analysis of the band edges (methods run: r²SCAN+rVV10) used 16 vCPU-minutes.", "A calculation may also rest on runs that weren't added for it."]}}